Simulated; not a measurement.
{"material": "amorphous Ga₀.₆Sr₀.₄O₁.₃ on 4H-SiC", "family": "amorphous insulators on GaN and silicon carbide", "design": {"channel": "4H-SiC", "host": "Ga", "guest": "Sr", "share": 0.4, "nitrogen": 0}, "what": "one cell of amorphous Ga₀.₆Sr₀.₄O₁.₃", "formula": "Ga30Sr20O65", "method": "Quenched from the melt with the learned potential PET-MAD, which also gave the vibrations, and relaxed with its cell in r²SCAN (our DFT code). The gap with vibrations is from one snapshot, so its difference from the gap at rest is noisy. A gap is at Γ. It passes over one filled level for every 20 anions, and up to as many empty ones that are spread over fewer than ten atoms. The optical permittivity is from r²SCAN in VASP.", "check_against_measurements": {"summary": "Barriers for holes were compared with 18 photoemission values from three groups, mostly of simple oxides on GaN. A change of insulator within one group's values was 0.63 eV off, against 1.03 eV for predicting no change, but among the metal oxides alone it was hardly better than predicting no change. Barriers for electrons failed the same check (1.6 eV off, no better than no change), and oxynitrides, the interface's own dipole and the other properties are unchecked.", "properties": {"barrier for holes": {"bar": "missed, with an error in a change of 0.63 eV, where 0.5 was allowed and predicting no change gives 1.03", "least_change_taken_as_resolved": "0.65 eV"}}, "failed": {"barrier for electrons": "an error in a change of 1.63 eV, against a bar of 0.50 and 1.60 for predicting no change"}}, "known_limit": "Against 12 measured cases on GaN and SiC, ten of this method's conduction edges were within about 0.8 eV, as often high as low. MgO's was about 3 eV too low, and that of an oxide of Al and Ti 1.5 eV too high. So a change in the barrier for electrons between insulators was no better than predicting none.", "caveats": ["By our own rule, a cell is partly crystallised if its cations' strongest Bragg peak is over half a perfect crystal's. Glassy ones have 0.15 to 0.4 of it, and some lie between.", "The hybrid's gaps of these glasses can miss those of real films by about 2 eV either way. Silica's is 9.9 eV against a measured 8.9 (Afanas'ev and Stesmans, 2000), and MgO's barriers on GaN are 2.3 eV for holes and 0.1 for electrons, against a measured 1.2 and 2.8 (Supardan and colleagues, 2019)."], "quench_ps": 14.1, "partly_crystallised": false, "density_g_cm3": 4.614, "optical_permittivity_zz": 3.142, "gap_ev": {"r2scan": 2.888, "hse06": 3.921, "dielectric_dependent_pbe0": 5.289, "dielectric_dependent_pbe0_with_vibrations": 5.0}, "cations": {"Ga": {"anions_around": 4.1, "median_bond_angstrom": 1.856}, "Sr": {"anions_around": 6.35, "median_bond_angstrom": 2.578}}, "largest_force_left_ev_angstrom": 0.059, "structure_from_learned_potential": {"lattice_angstrom": [[12.089, 0.0, 0.0], [0.0, 12.089, 0.0], [0.0, 0.0, 12.089]], "sites_fractional": [["Ga", 0.7517, 0.5759, 0.1219], ["O", 0.2276, 0.0912, 0.7258], ["O", 0.2565, 0.4791, 0.4294], ["O", 0.4925, 0.5638, 0.548], ["O", 0.6038, 0.6151, 0.1528], ["O", 0.2964, 0.8358, 0.4519], ["Ga", 0.3994, 0.7745, 0.8052], ["Ga", 0.3474, 0.3634, 0.3553], ["O", 0.667, 0.8461, 0.5871], ["Sr", 0.6104, 0.526, 0.3768], ["O", 0.1418, 0.0037, 0.3359], ["O", 0.0235, 0.3987, 0.3369], ["Sr", 0.3577, 0.0862, 0.8774], ["Sr", 0.7132, 0.33, 0.865], ["Sr", 0.915, 0.6018, 0.3301], ["O", 0.7768, 0.4777, 0.2349], ["O", 0.5736, 0.1687, 0.214], ["Sr", 0.4746, 0.777, 0.5375], ["Sr", 0.4118, 0.3708, 0.8536], ["O", 0.5718, 0.739, 0.3591], ["Ga", 0.5134, 0.7168, 0.2204], ["Ga", 0.8131, 0.8189, 0.0828], ["O", 0.4029, 0.3408, 0.4979], ["O", 0.7815, 0.2335, 0.0724], ["Ga", 0.9391, 0.3092, 0.7098], ["Ga", 0.0054, 0.6599, 0.6075], ["O", 0.6195, 0.0194, 0.0173], ["O", 0.7238, 0.4186, 0.4972], ["O", 0.6964, 0.7898, 0.9786], ["O", 0.8996, 0.2947, 0.562], ["O", 0.848, 0.4323, 0.7389], ["O", 0.0838, 0.611, 0.7277], ["Sr", 0.8057, 0.0774, 0.9582], ["O", 0.1727, 0.9047, 0.6394], ["Ga", 0.3058, 0.9922, 0.6365], ["Ga", 0.5711, 0.5719, 0.6807], ["O", 0.5244, 0.7042, 0.7473], ["O", 0.5421, 0.0221, 0.5943], ["O", 0.467, 0.8554, 0.9162], ["Ga", 0.9126, 0.8559, 0.7835], ["Ga", 0.1537, 0.1621, 0.3206], ["O", 0.8653, 0.6783, 0.1163], ["Sr", 0.9153, 0.5691, 0.891], ["O", 0.7938, 0.9487, 0.8008], ["O", 0.5777, 0.4691, 0.7883], ["O", 0.2304, 0.8615, 0.1303], ["Ga", 0.6946, 0.832, 0.3402], ["Ga", 0.1512, 0.4808, 0.3127], ["O", 0.9846, 0.9845, 0.7236], ["O", 0.26, 0.4249, 0.2175], ["Ga", 0.526, 0.1245, 0.078], ["Ga", 0.2048, 0.7789, 0.5589], ["Ga", 0.1122, 0.3287, 0.8829], ["Sr", 0.2195, 0.7412, 0.2892], ["O", 0.9681, 0.7683, 0.8883], ["Ga", 0.2344, 0.5948, 0.7255], ["O", 0.4327, 0.4755, 0.0314], ["O", 0.3904, 0.977, 0.2959], ["Ga", 0.1241, 0.9909, 0.7745], ["Ga", 0.3625, 0.4828, 0.5502], ["Ga", 0.3897, 0.5046, 0.1702], ["O", 0.163, 0.9613, 0.914], ["Ga", 0.5794, 0.8737, 0.0251], ["O", 0.8815, 0.1961, 0.7939], ["O", 0.0975, 0.1894, 0.1825], ["O", 0.3941, 0.8955, 0.709], ["O", 0.6734, 0.1361, 0.7595], ["O", 0.4357, 0.2079, 0.7231], ["O", 0.7176, 0.8633, 0.196], ["O", 0.0147, 0.4027, 0.9634], ["O", 0.0737, 0.7417, 0.4963], ["O", 0.8197, 0.0419, 0.5692], ["O", 0.4845, 0.8408, 0.1388], ["O", 0.8028, 0.7538, 0.4173], ["O", 0.6392, 0.1949, 0.5218], ["Sr", 0.2487, 0.2539, 0.61], ["Ga", 0.9742, 0.2863, 0.4254], ["O", 0.8435, 0.2302, 0.3598], ["Sr", 0.1535, 0.7699, 0.962], ["Sr", 0.0068, 0.9767, 0.5155], ["Sr", 0.2919, 0.2571, 0.1122], ["O", 0.2961, 0.6725, 0.609], ["O", 0.3012, 0.4609, 0.6912], ["Sr", 0.6043, 0.9128, 0.7692], ["Sr", 0.5682, 0.6104, 0.9455], ["O", 0.9218, 0.5606, 0.5327], ["O", 0.8976, 0.7656, 0.6547], ["O", 0.3157, 0.0692, 0.5093], ["O", 0.0863, 0.1901, 0.4559], ["O", 0.0949, 0.6045, 0.255], ["O", 0.6684, 0.9777, 0.3828], ["O", 0.0861, 0.3185, 0.7345], ["O", 0.3813, 0.6429, 0.2315], ["Ga", 0.8084, 0.4881, 0.6011], ["Ga", 0.8177, 0.0795, 0.716], ["O", 0.2893, 0.6781, 0.8451], ["O", 0.2979, 0.2196, 0.321], ["Sr", 0.0864, 0.003, 0.1086], ["O", 0.7128, 0.6109, 0.6251], ["Ga", 0.5615, 0.1635, 0.657], ["O", 0.7382, 0.5005, 0.9883], ["Ga", 0.2798, 0.976, 0.394], ["Ga", 0.3613, 0.9344, 0.1534], ["Sr", 0.6203, 0.3524, 0.134], ["Ga", 0.679, 0.9948, 0.5309], ["O", 0.3793, 0.0649, 0.0765], ["O", 0.4712, 0.4148, 0.2736], ["O", 0.2408, 0.2677, 0.9205], ["O", 0.8971, 0.9478, 0.0812], ["Ga", 0.7727, 0.7423, 0.5668], ["Sr", 0.9325, 0.3381, 0.1474], ["O", 0.5051, 0.2431, 0.9862], ["Sr", 0.4869, 0.1316, 0.3924], ["Ga", 0.7599, 0.2721, 0.4831], ["Sr", 0.7527, 0.0781, 0.2264]]}, "structure_after_r2scan": {"lattice_angstrom": [[12.125, -0.038, -0.024], [-0.038, 11.941, 0.021], [-0.024, 0.021, 12.141]], "sites_fractional": [["Ga", 0.7527, 0.5759, 0.1262], ["O", 0.2268, 0.0896, 0.7217], ["O", 0.2534, 0.4816, 0.4281], ["O", 0.4919, 0.5679, 0.5496], ["O", 0.6044, 0.6125, 0.1525], ["O", 0.2944, 0.8336, 0.4504], ["Ga", 0.4, 0.7748, 0.8062], ["Ga", 0.3456, 0.3659, 0.3568], ["O", 0.6656, 0.8487, 0.5867], ["Sr", 0.6062, 0.519, 0.3829], ["O", 0.1388, 0.0035, 0.3344], ["O", 0.0206, 0.4036, 0.3372], ["Sr", 0.3545, 0.0831, 0.8745], ["Sr", 0.7063, 0.3249, 0.8669], ["Sr", 0.9165, 0.6056, 0.3328], ["O", 0.7764, 0.4781, 0.2404], ["O", 0.5736, 0.17, 0.21], ["Sr", 0.4758, 0.7814, 0.5354], ["Sr", 0.4122, 0.3712, 0.8518], ["O", 0.5798, 0.7363, 0.3613], ["Ga", 0.5204, 0.7177, 0.2222], ["Ga", 0.8137, 0.8189, 0.0855], ["O", 0.4026, 0.3481, 0.4985], ["O", 0.7844, 0.2328, 0.0766], ["Ga", 0.9389, 0.3091, 0.7123], ["Ga", 0.0027, 0.6576, 0.6093], ["O", 0.6236, 0.0203, 0.016], ["O", 0.7196, 0.4126, 0.5044], ["O", 0.6965, 0.7877, 0.9821], ["O", 0.9013, 0.2934, 0.5644], ["O", 0.8463, 0.4313, 0.7416], ["O", 0.082, 0.61, 0.7287], ["Sr", 0.8103, 0.0769, 0.9599], ["O", 0.1711, 0.8972, 0.6387], ["Ga", 0.3028, 0.9889, 0.633], ["Ga", 0.5707, 0.5735, 0.681], ["O", 0.5244, 0.7053, 0.7495], ["O", 0.5366, 0.02, 0.5933], ["O", 0.4672, 0.8594, 0.9153], ["Ga", 0.911, 0.8549, 0.7861], ["Ga", 0.153, 0.164, 0.321], ["O", 0.8665, 0.6781, 0.1211], ["Sr", 0.9132, 0.5649, 0.8945], ["O", 0.7927, 0.9479, 0.8028], ["O", 0.5789, 0.4701, 0.789], ["O", 0.2335, 0.863, 0.1242], ["Ga", 0.6988, 0.8355, 0.3436], ["Ga", 0.1495, 0.4838, 0.3111], ["O", 0.9832, 0.9824, 0.7219], ["O", 0.2584, 0.4291, 0.2166], ["Ga", 0.5308, 0.1282, 0.0719], ["Ga", 0.2035, 0.7727, 0.5547], ["Ga", 0.1152, 0.3288, 0.8829], ["Sr", 0.2251, 0.7426, 0.2829], ["O", 0.9654, 0.766, 0.8905], ["Ga", 0.2318, 0.5921, 0.7258], ["O", 0.429, 0.4769, 0.0316], ["O", 0.3862, 0.9745, 0.2938], ["Ga", 0.1231, 0.9888, 0.7704], ["Ga", 0.3572, 0.4917, 0.5508], ["Ga", 0.391, 0.5056, 0.171], ["O", 0.1619, 0.9618, 0.9105], ["Ga", 0.58, 0.8742, 0.0234], ["O", 0.8823, 0.1938, 0.7966], ["O", 0.0994, 0.1927, 0.1821], ["O", 0.3914, 0.8932, 0.7077], ["O", 0.673, 0.1366, 0.7529], ["O", 0.435, 0.2087, 0.7223], ["O", 0.7217, 0.8641, 0.1996], ["O", 0.0207, 0.4036, 0.9655], ["O", 0.0692, 0.739, 0.4961], ["O", 0.8185, 0.0416, 0.5694], ["O", 0.4873, 0.8411, 0.1385], ["O", 0.8131, 0.7683, 0.4229], ["O", 0.6398, 0.1877, 0.5185], ["Sr", 0.2471, 0.2551, 0.6069], ["Ga", 0.9756, 0.2886, 0.4276], ["O", 0.8459, 0.2288, 0.3625], ["Sr", 0.1526, 0.768, 0.9597], ["Sr", 0.9927, 0.9475, 0.517], ["Sr", 0.2914, 0.2595, 0.1136], ["O", 0.2923, 0.6615, 0.6023], ["O", 0.2997, 0.4581, 0.6924], ["Sr", 0.6033, 0.916, 0.7674], ["Sr", 0.5707, 0.6089, 0.9467], ["O", 0.9183, 0.5582, 0.5346], ["O", 0.8985, 0.7682, 0.6543], ["O", 0.316, 0.0678, 0.507], ["O", 0.0932, 0.1997, 0.4555], ["O", 0.0941, 0.6094, 0.2529], ["O", 0.6642, 0.9813, 0.3824], ["O", 0.0861, 0.3183, 0.7363], ["O", 0.3878, 0.6434, 0.2365], ["Ga", 0.8052, 0.4867, 0.6042], ["Ga", 0.8179, 0.0784, 0.7155], ["O", 0.2883, 0.6781, 0.8421], ["O", 0.2985, 0.2201, 0.3198], ["Sr", 0.0878, 0.0038, 0.1075], ["O", 0.7117, 0.6123, 0.6246], ["Ga", 0.5577, 0.1633, 0.6539], ["O", 0.7389, 0.4984, 0.9935], ["Ga", 0.2761, 0.9761, 0.3925], ["Ga", 0.3645, 0.936, 0.1497], ["Sr", 0.6236, 0.3553, 0.1349], ["Ga", 0.6752, 0.0021, 0.5297], ["O", 0.384, 0.0686, 0.0732], ["O", 0.4697, 0.4111, 0.2722], ["O", 0.2428, 0.2661, 0.9207], ["O", 0.8996, 0.9475, 0.0819], ["Ga", 0.7719, 0.7459, 0.5685], ["Sr", 0.9347, 0.3403, 0.1489], ["O", 0.5204, 0.2479, 0.9785], ["Sr", 0.4855, 0.1315, 0.3854], ["Ga", 0.7628, 0.2669, 0.486], ["Sr", 0.753, 0.0816, 0.2265]]}, "run_times": ["r²SCAN and HSE06 on the channel's crystal in our DFT code (8 atoms): 8 s on 16 vCPUs (Intel Xeon).", "melt, quench and vibrations of the glass with PET-MAD, 6 runs (115 atoms): 1,985 to 2,246 s each on 4 vCPUs (AMD EPYC).", "r²SCAN relaxation of the glass in our DFT code, 6 runs (115 atoms): 296 to 980 s each on 16 vCPUs (AMD EPYC, Intel Xeon).", "levels of the glass in our DFT code, once with HSE06 and twice with dielectric-dependent PBE0, 6 runs (115 atoms): 406 to 691 s each on 16 vCPUs (AMD EPYC, Intel Xeon).", "melt and quench of the insulator on the channel with PET-MAD, 10 runs (288 atoms): 1,038 to 6,557 s each on 16 vCPUs (AMD EPYC).", "r²SCAN relaxation of the stack in our DFT code, 10 runs (384 atoms): 240 to 430 s each on 16 vCPUs (AMD EPYC)."]}